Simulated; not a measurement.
{"formula": "Cs3TlF6", "space_group": "I4/mmm", "property": "effective masses", "method": {"name": "r²SCAN without spin–orbit coupling or phonons, as the bare bands' conductivity masses, averaged over each edge's carriers at 300 K", "program": "The DFT code and BoltzTraP2 26.3.1", "known_error": "In our tests against HSE06 with spin–orbit coupling, r²SCAN's mean masses were 8% off for the electrons of 12 semiconductors and 13% off for the holes of nine, which were mostly too light."}, "notes": ["A carrier's mass is the harmonic mean over directions.", "The distance to the next band is the least at one k-point, among the states within 0.1 eV of the edge.", "Spin–orbit coupling on its heavy atoms can change the masses markedly.", "Values are capped at 50 mₑ. A heavier mass is only rough, and the interpolation's noise can make it far too light.", "Coordinates of k are in the reciprocal axes of the conventional cell.", "The remaining notes are on the crystal's structure and ground state.", "A real form can lie above another if it is made at high pressure or temperature. DFT can also misrank two forms, as r²SCAN puts rutile above anatase, and hcp Co above bcc.", "The gap of a halide in r²SCAN is typically 25 to 35% too narrow, by our tests."], "structure": {"cell": {"a": 6.884, "c": 10.311}, "sites": [["Cs", "2a", 0, 0, 0], ["Cs", "4d", 0, 0.5, 0.25], ["Tl", "2b", 0, 0, 0.5], ["F", "4e", 0, 0, 0.2795], ["F", "8j", 0.1905, 0.5, 0]], "relaxed_in": "r²SCAN", "starting_structure": "a calculated one from the Materials Project"}, "values": {"electron_mass_mₑ": 0.69, "electron_masses_by_direction_mₑ": {"in the ab plane": 0.68, "along c": 0.74}, "electron_density_of_states_mass_mₑ": 0.67, "effective_density_of_conduction_states_at_300_K_per_cm3": 1.4e+19, "conduction_bottom_at": "Γ", "distance_to_the_next_conduction_band_eV": 2.62, "hole_mass_mₑ": 1.6, "hole_masses_by_direction_mₑ": {"in the ab plane": 1.1, "along c": "over 50"}, "hole_density_of_states_mass_mₑ": 4.2, "effective_density_of_valence_states_at_300_K_per_cm3": 2.2e+20, "valence_top_at": "zone-boundary point k = (0.5, 0.5, 0)", "distance_to_the_next_valence_band_eV": 0.41}, "ground_state": {"method": "r²SCAN", "program": "dft", "energy_above_hull_meV_per_atom": 66, "magnetic_order": "none"}, "notes_on_the_results": {"notes": ["Holes, whose edge lies at the zone-boundary point k = (0.5, 0.5, 0): 1.08 mₑ in the ab plane and 1800 along c, with a harmonic mean of 1.61. Their density-of-states mass, with all bands and valleys, is 4.23 mₑ. At the edge's own wavevector, the next band lies 0.75 eV lower. Among the states within 0.1 eV of the edge, that vertical distance falls to about 0.41 eV.", "The remaining notes are on the crystal's structure and ground state.", "The crystal lies 66 meV per atom above another structure of this formula, one from OQMD in space group P2_1/c."]}, "run_times": {"this_property": ["r²SCAN single point with band energies, 2 runs (10 atoms, 75 k-points): 7 s (bands at 1 k-point) and 8 s (bands at 27 k-points) on 4 vCPUs (AMD EPYC).", "r²SCAN single point with band energies, 4 runs (10 atoms, 75 k-points): from 7 s (bands at 145 k-points) to 13 s (bands at 320 k-points) on 16 vCPUs (AMD EPYC), summing to 41 s.", "BoltzTraP2, band interpolation and Boltzmann transport (10 atoms, 3 bands, 322 irreducible k-points): 4 s on 4 vCPUs (AMD EPYC).", "Together these used 12 vCPU-minutes."]}}